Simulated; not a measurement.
{"formula": "HfPt", "space_group": "Cmcm", "property": "relaxed structure and ground state", "method": {"name": "vdW-DF2", "program": "VASP 6.6.1", "in_general": "The crystal is relaxed with density functional theory in VASP, a plane-wave PAW code, using vdW-DF2, a nonlocal van der Waals functional, with spin. DFT starts from a learned potential's guess (PET-MAD or PET-OMat) where that lies near the starting structure, and from the starting structure too where the guess goes far. A few collinear magnetic orders are tried wherever a moment survives, and the relaxation keeps the starting symmetry unless such an order lowers it. All this is at 0 K, for perfectly ordered crystals, without zero-point energy, spin–orbit coupling or a Hubbard U. VASP gives the energies, forces and stresses, and our own optimiser moves the atoms and the cell, with the stress corrected for the finite cutoff."}, "structure": {"cell": {"a": 3.525, "b": 10.594, "c": 4.365}, "sites": [["Hf", "4c", 0, 0.1419, 0.25], ["Pt", "4c", 0, 0.4035, 0.25]], "relaxed_in": "vdW-DF2", "starting_structure": "a calculated one from the Materials Project", "before_relaxation": {"space_group": "Cmcm", "cell": {"a": 3.37, "b": 10.32, "c": 4.263}, "sites": [["Hf", "4c", 0, 0.1423, 0.25], ["Pt", "4c", 0, 0.4069, 0.25]]}}, "values": {"volume_Å3_per_atom": 20.37, "density_g_per_cm3": 15.22, "formation_energy_eV_per_atom": -1.136, "band_gap_eV": 0.0, "magnetic_order": "none"}, "notes_on_the_results": {"notes": ["Relaxed HfPt: space group Cmcm, 4 atoms in the primitive cell, 20.37 Å³ per atom, 15.22 g/cm³", "Neighbours: Hf has 7 Pt (1 at 2.77, 4 at 2.85 and 2 at 3.08 Å) and 8 Hf (2 at 3.52, 4 at 3.62 and 2 at 3.71 Å). Pt has 7 Hf (1 at 2.77, 4 at 2.85 and 2 at 3.08 Å) and 2 Pt at 2.99 Å.", "Formation energy: −1.136 eV per atom, from hcp Hf (space group P6_3/mmc) and fcc Pt (space group Fm-3m).", "Magnetism: no moments. No lower state came from starting with parallel spins.", "Band gap (vdW-DF2): none, so it is a metal. The density of states at the Fermi level, averaged over about 0.1 eV, is 0.47 per eV per atom."]}, "run_times": {"this_calculation": ["VASP, vdW-DF2 single point, 3 runs (4 atoms, light settings): from 31 s (72 k-points, spin-polarised) to 73 s (270 k-points, spin-polarised) on 16 vCPUs, summing to 2.5 min.", "The learned potential PET-OMat, finite-difference Hessian to precondition DFT's relaxation, 2 runs (4 atoms): 12 to 14 s each on 4 vCPUs (AMD EPYC).", "VASP, vdW-DF2 relaxation, 2 runs (4 atoms, 4 steps): 2.8 min (240 k-points) and 6.0 min (1,344 k-points) on 16 vCPUs.", "VASP, vdW-DF2 single point with band energies (4 atoms, 540 k-points, bands at 244 k-points): 1.9 min on 16 vCPUs (AMD EPYC).", "Together these used 3.6 vCPU-hours."]}}